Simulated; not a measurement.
{"formula": "(H3O)2KAlF6", "space_group": "Pa-3", "property": "refractive index and optical absorption", "method": {"name": "r²SCAN by independent particles, moved to HSE06's gap, without excitons, local fields, phonons or spin–orbit coupling", "program": "dft", "known_error": "In our tests on 54 crystals with direct gaps over 1.2 eV, it missed the refractive index measured below the gap by 3% on average, while Abbe numbers were about a quarter too high, and absorption near the edge was often only half the measured."}, "notes": ["The onsets share the error of HSE06's gap. In our tests on 19 crystals other than halides to which it gave over 6 eV, HSE06 missed the measured gap, mostly an edge of absorption, by 0.65 eV on average, and was usually too narrow.", "The remaining notes are on the crystal's structure and ground state.", "The gap in r²SCAN is typically 20 to 30% too narrow, by our tests."], "structure": {"cell": {"a": 8.602}, "sites": [["K", "4a", 0, 0, 0], ["Al", "4b", 0.5, 0.5, 0.5], ["O", "8c", 0.1934, 0.1934, 0.1934], ["H", "24d", 0.1375, 0.2017, 0.6993], ["F", "24d", 0.0491, 0.0606, 0.6959]], "relaxed_in": "r²SCAN", "starting_structure": "a measured one from the Crystallography Open Database"}, "values": {"refractive_index_at_long_wavelengths": 1.37, "electronic_permittivity": 1.88, "refractive_index_at_589_nm": 1.38, "abbe_number": 130, "onset_of_direct_absorption_at_1_per_μm_eV": 9.73, "onset_above_band_gap_eV": 0.38, "onset_of_direct_absorption_at_10_per_μm_eV": 10.21, "direct_absorption_at_589_nm_per_μm": 0, "efficiency_of_an_ideal_solar_cell_0.5_μm_thick_by_direct_absorption_percent": 0.0}, "ground_state": {"method": "r²SCAN", "program": "dft", "energy_above_hull_meV_per_atom": 0, "magnetic_order": "none"}, "notes_on_the_results": {"notes": ["Every transition is moved up by 1.45 eV, which makes the least direct gap 9.37 eV, as in HSE06. The band gap in HSE06 is 9.35 eV, and without phonons nothing is absorbed between the two.", "The transition across r²SCAN's least direct gap, at Γ, is forbidden or nearly so: its Kane energy 2|p|²/m is under 0.01 eV. The first transition at that point whose mean Kane energy is 1 eV or more lies 0.33 eV higher.", "Direct absorption that is under 1 per μm, but can still matter in a thick piece, begins at the least direct gap of 9.37 eV.", "Up to 16 eV, the mean ε₂, smoothed by 0.1 eV, has peaks of 0.71 at 12.0 eV, 1.1 at 13.9 eV and 1.4 at 15.3 eV."]}, "run_times": {"this_property": ["HSE06 single point with band energies (64 atoms, 3×3×3 k-mesh, bands at 4 k-points): 32 s on 32 vCPUs (AMD EPYC).", "r²SCAN single point with independent-particle optics (64 atoms, 32 k-points, 327 bands, k·p interpolation between the k-points): 48 s on 16 vCPUs (AMD EPYC).", "r²SCAN single point with independent-particle optics (64 atoms, 32 k-points, 1 k-point for the optics, 128 empty bands): 17 s on 16 vCPUs (AMD EPYC).", "Together these used 34 vCPU-minutes."]}}